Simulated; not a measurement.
{"formula": "Ag9Si2O8(NO3)", "space_group": "P1", "property": "refractive index and optical absorption", "method": {"name": "r²SCAN by independent particles, moved to HSE06's gap, without excitons, local fields, phonons or spin–orbit coupling", "program": "dft", "known_error": "In our tests on 54 crystals with direct gaps over 1.2 eV, it missed the refractive index measured below the gap by 3% on average, while Abbe numbers were about a quarter too high, and absorption near the edge was often only half the measured."}, "notes": ["The onsets share the error of HSE06's gap. In our tests on 80 compounds of Cu or Ag, HSE06 missed the measured gap by 0.35 eV on average, and was usually too narrow.", "The remaining notes are on the crystal's structure and ground state.", "r²SCAN puts Cu's and Ag's filled d levels too high, so such a compound's gap is typically 0.8 to 1.5 eV too narrow, and can close."], "caution": "Some of these results are doubtful; see the notes after them.", "structure": {"cell": {"a": 5.811, "b": 6.733, "c": 8.61, "alpha": 104.43, "beta": 97.02, "gamma": 98.06}, "sites": [["Ag", "1a", 0, 0, 0], ["Ag", "1a", -0.0169, 0.4081, 0.9589], ["Ag", "1a", 0.1524, 0.7298, 0.6265], ["Ag", "1a", 0.252, 0.2239, 0.6318], ["Ag", "1a", 0.2696, 0.8986, 0.3513], ["Ag", "1a", 0.4895, 0.2116, 0.9783], ["Ag", "1a", 0.6951, 0.5005, 0.617], ["Ag", "1a", 0.7213, 0.1755, 0.3201], ["Ag", "1a", 0.8171, 0.6733, 0.3361], ["Si", "1a", 0.2498, 0.3836, 0.2987], ["Si", "1a", 0.7249, 0.0231, 0.6611], ["N", "1a", 0.4943, 0.7156, 0.9903], ["O", "1a", 0.0928, 0.528, 0.2179], ["O", "1a", 0.0981, 0.1461, 0.2607], ["O", "1a", 0.3696, 0.5942, 0.8638], ["O", "1a", 0.3178, 0.4844, 0.4958], ["O", "1a", 0.4805, 0.0311, 0.7378], ["O", "1a", 0.4091, 0.8575, 0.0767], ["O", "1a", 0.4948, 0.3786, 0.2224], ["O", "1a", 0.6576, 0.925, 0.4641], ["O", "1a", 0.7037, 0.6972, 1.0304], ["O", "1a", 0.8786, 0.8759, 0.7414], ["O", "1a", 0.8797, 0.2604, 0.7007]], "relaxed_in": "r²SCAN", "starting_structure": "a calculated one from the Materials Project"}, "values": {"refractive_index_at_long_wavelengths": 2.13, "electronic_permittivity": 4.53, "refractive_index_at_589_nm": 2.3, "refractive_index_at_589_nm_by_polarisation": {"at 24° from c": 2.25, "at 11° from b": 2.29, "at 31° from a": 2.36}, "birefringence_at_long_wavelengths": 0.108, "birefringence_at_589_nm": 0.119, "abbe_number": null, "onset_of_direct_absorption_at_1_per_μm_eV": 2.12, "onset_above_band_gap_eV": 0.61, "onset_of_direct_absorption_at_10_per_μm_eV": 3.3, "direct_absorption_at_589_nm_per_μm": 0.91, "efficiency_of_an_ideal_solar_cell_0.5_μm_thick_by_direct_absorption_percent": 17.2}, "ground_state": {"method": "r²SCAN", "program": "dft", "energy_above_hull_meV_per_atom": 8, "magnetic_order": "none"}, "notes_on_the_results": {"notes": ["Every transition is moved up by 0.93 eV, which makes the least direct gap 1.61 eV, as in HSE06. The band gap in HSE06 is 1.51 eV, and without phonons nothing is absorbed between the two.", "The transition across r²SCAN's least direct gap, at Γ, is weak: its Kane energy 2|p|²/m is 0.02 eV, as a mean over polarisations. No transition at that point up to 3.0 eV higher has a mean Kane energy of 1 eV.", "Direct absorption that is under 1 per μm, but can still matter in a thick piece, begins at the least direct gap of 1.61 eV.", "Some polarisation reaches 1 per μm at 1.83 eV, and at 2.42 eV all of them do, a spread of 0.59 eV. The first polarisation lies at 37° from a and the last at 52° from c, 81° apart.", "Up to 9 eV, the mean ε₂, smoothed by 0.1 eV, has a peak of 3.5 at 7.2 eV.", "Light of 589 nm lies above the direct gap, so the index there is the real part of a complex one, which we haven't tested and which can change fast with the wavelength. The mean index rises by 0.0876 from 656 to 486 nm, for an Abbe number of 14.8, which doesn't count, since the crystal absorbs at or near those wavelengths.", "Sunlight (AM1.5G) offers 28.6 mA/cm² above the band gap of 1.51 eV, of which a film 500 nm thick on a mirror, with no reflection at its front, absorbs 15.6 by direct transitions. With only the radiative loss of a perfect absorber with that gap, a film's efficiency would be 17.2%. That is as uncertain as the absorption near the edge.", "The shift exceeds the gap that it corrects, so the strength of the absorption near the edge is uncertain. Local fields, which are strong in a molecule or a molecular ion, would lower the index most along its bonds, and can halve the birefringence.", "The remaining notes are on the crystal's structure and ground state.", "The crystal's relaxation moved far from the starting structure."]}, "run_times": {"this_property": ["HSE06 single point with band energies (23 atoms, 60 k-points, bands at 7 k-points): 63 s on 32 vCPUs (AMD EPYC).", "r²SCAN single point with independent-particle optics (23 atoms, 120 k-points, 60-point k-mesh for the optics, 194 bands, k·p interpolation between the k-points): 69 s on 16 vCPUs (AMD EPYC).", "r²SCAN single point with independent-particle optics (23 atoms, 120 k-points, 1 k-point for the optics, 30 empty bands): 49 s on 16 vCPUs (AMD EPYC).", "Together these used 65 vCPU-minutes."]}}